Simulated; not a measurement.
{"formula": "CdVSbO6", "space_group": "P-31c", "property": "relaxed structure and formation energy", "method": {"name": "r²SCAN", "program": "dft", "known_error": "On oxides and halides in our tests, it missed measured formation enthalpies by 0.07 eV per atom and volumes by 1% on average. Its competing phases and elements may have used any of our builds. Put on one zero, their energies agreed within 0.13 meV per atom in nine of ten, but about one magnetic run in fifty ended in another state."}, "notes": ["A learned potential took the relaxation's first steps, and DFT finished it. No distortion of lower symmetry was looked for, except any that an order of spins or orbitals brings, so the crystal may be unstable against one.", "The values with spin–orbit coupling rest on a further run, with no atom moved. All the others leave it out.", "The hull is built from a list of measured and predicted phases of these elements, in the same method. Most of those were relaxed by a learned potential and then loosely by DFT, which in a few left the potential's cell as it was.", "In our tests the cohesive energies of 22 transition metals missed by 0.4 eV per atom on average, and a compound carries its elements' errors in proportion.", "Our list of phases has no other structure of this formula, so none was compared.", "The gap in r²SCAN is typically 20 to 30% too narrow, by our tests."], "values": {"formation_energy_eV_per_atom": -1.836, "energy_above_hull_meV_per_atom": 87, "cohesive_energy_eV_per_atom": 4.65, "band_gap_eV": 1.85, "gap_is_direct": false, "least_direct_gap_eV": 2.04, "density_g_per_cm3": 5.83, "volume_Å3_per_atom": 12.07, "magnetic_order": "none", "formation_energy_with_spin_orbit_eV_per_atom": -1.831, "band_gap_with_spin_orbit_eV": 1.85, "least_direct_gap_with_spin_orbit_eV": 2.04, "dimensions_of_bonding": 3, "is_polar": false, "nearest_neighbours_Å": {"V–O": 1.88, "Sb–O": 1.98, "Cd–O": 2.33}, "neighbours": {"Cd": "6 O at 2.33 Å [CdO₆ octahedron]", "V": "6 O at 1.88 Å [VO₆ octahedron, angles 83 to 95°]", "Sb": "6 O at 1.98 Å [SbO₆ octahedron, angles 78 to 95°]", "O": "1 V at 1.88 Å, 1 Sb at 1.98 Å (V–O–Sb 100°) and 1 Cd at 2.33 Å"}, "shortest_distances_of_other_pairs_Å": {"V–Sb": 2.96, "Cd–V": 3.8, "Cd–Sb": 3.8}, "lowest_mixture_of_other_formulas": [{"formula": "CdSb2O6", "space_group": "P-31m", "share_of_atoms": 0.5, "formation_energy_eV_per_atom": -1.543, "structure_is_from": "the Materials Project"}, {"formula": "CdV2O6", "space_group": "C2/m", "share_of_atoms": 0.5, "formation_energy_eV_per_atom": -2.302, "structure_is_from": "the Materials Project"}], "energy_above_that_mixture_meV_per_atom": 87}, "structure": {"cell": {"a": 5.119, "c": 9.573}, "sites": [["Cd", "2b", 0, 0, 0], ["V", "2c", "1/3", "2/3", 0.25], ["Sb", "2d", "2/3", "1/3", 0.25], ["O", "12i", 0.0145, 0.379, 0.14]], "relaxed_in": "r²SCAN", "before_relaxation": {"source": "a calculated one from the Alexandria database", "space_group": "P-31c", "cell": {"a": 5.198, "c": 9.758}, "sites": [["Cd", "2b", 0, 0, 0], ["V", "2c", "1/3", "2/3", 0.25], ["Sb", "2d", "2/3", "1/3", 0.25], ["O", "12i", 0.014, 0.3788, 0.1405]]}}, "notes_on_the_results": {"notes": ["Through its 6 O, Cd shares corners with 6 V and 6 Sb. Through its 6 O, V shares edges with 3 Sb, and corners with 6 Cd. Through its 6 O, Sb shares edges with 3 V, and corners with 6 Cd.", "The formation energy is relative to hcp Cd, bcc V, rhombohedral Sb and O₂ molecules.", "No moments survive from a start with parallel spins.", "The band gap is indirect, from M to Γ. The least direct gap lies at M."]}, "run_times": {"relaxation_and_ground_state": ["The learned potential PET-OMat, first guess at the structure, which DFT may not use (18 atoms): 11 s on 4 vCPUs (AMD EPYC).", "r²SCAN single point, 3 runs (18 atoms): from 9 s (32 k-points) to 26 s (256 k-points) on 4 vCPUs (Intel Xeon), summing to 51 s.", "r²SCAN relaxation (18 atoms, 48 k-points, 6 steps): 19 s on 4 vCPUs (Intel Xeon).", "r²SCAN single point with band energies, 2 runs (18 atoms, 48 k-points): 16 s (bands at 15 k-points) and 19 s (bands at 51 k-points) on 4 vCPUs (Intel Xeon).", "r²SCAN+SOC single point with band energies (18 atoms, 32 k-points, bands at 9 k-points): 11 s on 16 vCPUs (Intel Xeon).", "Together these used 11 vCPU-minutes."]}}